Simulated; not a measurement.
{"formula": "K2Cd2TeSe2", "space_group": "C2/m", "property": "spin–orbit splittings at the band edges", "method": {"name": "r²SCAN with spin–orbit coupling", "program": "dft", "known_error": "In our tests on 11 semiconductors with no atom heavier than tellurium, r²SCAN's split-off energies were typically 5% under the measured ones (in Carrier and Wei, arXiv:cond-mat/0403409), while its gaps are usually too narrow, and its spin splittings have had only one test against measurement (Sakano et al., arXiv:1205.3005)."}, "notes": ["The bands, and so the gap, were made self-consistent with spin–orbit coupling, with no atom moved.", "The crystal has an inversion, which with time reversal keeps every level twofold, so no band's spins are split.", "Coordinates of k are in the reciprocal axes of the conventional cell.", "The remaining notes are on the crystal's structure and ground state.", "Without spin–orbit coupling, a narrow gap in r²SCAN+rVV10 of a compound of Sb, Te, Hg or Tl can be too wide as well as too narrow."], "structure": {"cell": {"a": 14.344, "b": 4.305, "c": 8.832, "beta": 122.51}, "sites": [["K", "4i", 0.4523, 0, 0.2528], ["Cd", "4i", 0.2029, 0, 0.3204], ["Te", "2a", 0, 0, 0], ["Se", "4i", 0.1662, 0, 0.5973]], "relaxed_in": "r²SCAN+rVV10", "starting_structure": "a calculated one from the Alexandria database"}, "values": {"r²SCAN_gap_without_the_coupling_eV": 0.71, "r²SCAN_gap_with_the_coupling_eV": 0.69, "valence_top_at": "zone-boundary point k = (0, 0, 0.5)", "conduction_bottom_at": "Γ", "valence_spin_splitting_meV": 0, "valence_spin_splitting_coefficient_α_eV_Å": 0, "conduction_spin_splitting_meV": 0, "conduction_spin_splitting_coefficient_α_eV_Å": 0}, "ground_state": {"method": "r²SCAN+rVV10", "program": "dft", "energy_above_hull_meV_per_atom": 73, "magnetic_order": "none"}, "notes_on_the_results": {"notes": ["Without the coupling, neither edge is a threefold level that lies clear of the other bands, so no split-off energy is given."]}, "run_times": {"this_property": ["r²SCAN single point, 2 runs (7 atoms): 11 s (48 k-points) and 28 s (189 k-points) on 4 vCPUs (Intel Xeon).", "r²SCAN single point with band energies (7 atoms, 108 k-points, bands at 169 k-points): 16 s on 16 vCPUs (Intel Xeon).", "r²SCAN single point with band energies (7 atoms, 108 k-points, bands at 20 k-points): 25 s on 4 vCPUs (Intel Xeon).", "r²SCAN+SOC single point with band energies (7 atoms, 81 k-points, with a search for the band edges over many further k-points): 15 s on 16 vCPUs (Intel Xeon).", "Together these used 13 vCPU-minutes."]}}